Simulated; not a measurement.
{"formula": "K2Mg3H8", "space_group": "C2/m", "property": "effective masses", "method": {"name": "r²SCAN without spin–orbit coupling or phonons, as the bare bands' conductivity masses, averaged over each edge's carriers at 300 K", "program": "The DFT code and BoltzTraP2 26.3.1", "known_error": "In our tests against HSE06 with spin–orbit coupling, r²SCAN's mean masses were 8% off for the electrons of 12 semiconductors and 13% off for the holes of nine, which were mostly too light."}, "notes": ["A carrier's mass is the harmonic mean over directions.", "The distance to the next band is the least at one k-point, among the states within 0.1 eV of the edge.", "Coordinates of k are in the reciprocal axes of the conventional cell.", "The remaining notes are on the crystal's structure and ground state.", "The gap in r²SCAN is typically 20 to 30% too narrow, by our tests."], "structure": {"cell": {"a": 12.37, "b": 6.227, "c": 5.202, "beta": 110.1}, "sites": [["K", "4i", 0.2804, 0, 0.8356], ["Mg", "2a", 0, 0, 0], ["Mg", "4h", 0, 0.2593, 0.5], ["H", "4i", 0.0876, 0, 0.4069], ["H", "4i", 0.3996, 0, 0.5153], ["H", "8j", 0.0871, 0.2112, 0.8808]], "relaxed_in": "r²SCAN", "starting_structure": "a calculated one from the Alexandria database"}, "values": {"electron_mass_mₑ": 0.56, "electron_masses_by_direction_mₑ": {"at 8° from the normal to the bc plane": 0.34, "at 8° from c": 0.78, "along b": 0.89}, "electron_density_of_states_mass_mₑ": 0.62, "effective_density_of_conduction_states_at_300_K_per_cm3": 1.2e+19, "conduction_bottom_at": "Γ", "distance_to_the_next_conduction_band_eV": 1.11, "hole_mass_mₑ": 2.0, "hole_masses_by_direction_mₑ": {"along b": 0.97, "at 8° from a": 2.6, "at 8° from the normal to the ab plane": 10}, "hole_density_of_states_mass_mₑ": 4.8, "effective_density_of_valence_states_at_300_K_per_cm3": 2.6e+20, "valence_top_at": "near k = (1.04, 0, −0.32)", "distance_to_the_next_valence_band_eV": 0.22}, "ground_state": {"method": "r²SCAN", "program": "dft", "energy_above_hull_meV_per_atom": 34, "magnetic_order": "none"}, "run_times": {"this_property": ["r²SCAN single point with band energies, 5 runs (13 atoms, 48 k-points): from 6 s (bands at 88 k-points) to 9 s (bands at 304 k-points) on 16 vCPUs (Intel Xeon), summing to 35 s.", "r²SCAN single point with band energies (13 atoms, 48 k-points, bands at 1 k-point): 7 s on 4 vCPUs (Intel Xeon).", "BoltzTraP2, band interpolation and Boltzmann transport (13 atoms, 4 bands, 619 irreducible k-points): 11 s on 4 vCPUs (AMD EPYC).", "Together these used 11 vCPU-minutes."]}}